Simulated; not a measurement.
{"formula": "SmPd2Al3", "space_group": "P6/mmm", "property": "plasma frequency and Fermi velocity", "method": {"name": "r²SCAN", "program": "Our DFT code and BoltzTraP2 26.3.1", "known_error": "In our tests on 28 metals, its plasma frequencies missed the measured ones by 13% in the median and were mostly too high, most of all in the magnets Fe and FeSn, at 1.7 and 2.6 times the measured."}, "notes": ["BoltzTraP2 interpolated the bands from 2508 irreducible k-points. The sums over the Fermi surface are at 300 K, without spin–orbit coupling. The plasma frequency is Drude's, unscreened. All electrons are taken to have one mean free path λ, which isn't calculated. Correlations that make electrons heavier are left out.", "The remaining notes are on the crystal's structure and ground state.", "Sm is calculated as trivalent, with its 4f electrons held in the core, so their moment and levels are left out. Its PAW file is pslibrary's, regenerated with an added f projector that was set by agreement with VASP."], "values": {"plasma_frequency_eV": 5.48, "rms_fermi_velocity_1e5_m_per_s": 7.19, "resistivity_times_mean_free_path_1e-16_ohm_m2": 12.4, "lowest_plasma_frequency_eV": 5.38, "highest_plasma_frequency_eV": 5.54, "resistivity_times_mean_free_path_along_best_axis_1e-16_ohm_m2": 11.6, "resistivity_times_mean_free_path_along_worst_axis_1e-16_ohm_m2": 14.3}, "structure": {"cell": {"a": 5.409, "c": 4.213}, "sites": [["Sm", "1a", 0, 0, 0], ["Pd", "2c", "1/3", "2/3", 0], ["Al", "3g", 0.5, 0, 0.5]], "relaxed_in": "r²SCAN", "starting_structure": "a measured one from the Crystallography Open Database"}, "ground_state": {"method": "r²SCAN", "program": "our DFT code", "energy_above_hull_meV_per_atom": 0, "magnetic_order_without_4f_moments": "none"}, "notes_on_the_results": {"notes": ["The plasma frequency is 5.54 eV in the ab plane and 5.38 along c, with a root mean square of 5.48. On their own k-mesh, these sums have 0.40 states per eV and atom at the Fermi level.", "The resistivity times λ is 11.6 × 10⁻¹⁶ Ω m² in the ab plane and 14.3 along c, with a harmonic mean of 12.4."]}, "run_times": {"this_property": ["Our DFT code, r²SCAN single point with band energies, 6 runs (6 atoms, 640 k-points): from 10 s (bands at 72 k-points) to 24 s (bands at 320 k-points) on 4 vCPUs, summing to 98 s.", "Our DFT code, r²SCAN single point with band energies, 4 runs (6 atoms, 640 k-points): from 5 s (bands at 396 k-points) to 15 s (bands at 1,254 k-points) on 16 vCPUs (AMD EPYC), summing to 41 s.", "BoltzTraP2, band interpolation and Boltzmann transport, 5 runs (6 atoms, 5 bands): from 7 s (72 irreducible k-points) to 54 s (2,508 irreducible k-points) on 4 vCPUs (AMD EPYC), summing to 93 s.", "Together these used 24 vCPU-minutes."]}}